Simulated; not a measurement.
{"material": "amorphous Ta₃₄Zr₃₀Y₂₀Sc₁₆ oxide", "nominal_atomic_percent": {"O": 66.56, "Sc": 5.35, "Ta": 11.37, "Y": 6.69, "Zr": 10.03}, "how_its_cells_were_made": "The learned potential PET-MAD-S 1.6 cooled 6 melts of about 100 atoms (starting temperature 4300 to 4500 K) at 95 to 99 K/ps, with its pressure corrected to DFT's, to 45% of their starting temperature, and then to 300 K in a few ps. VASP, in r²SCAN+rVV10 without spin, then relaxed each glass's atoms and volume at 0 K. Springs kept the hot anions from pairing. So fast a quench leaves more disorder than a real glass has, and the composition may really crystallise or unmix.", "cells": 6, "density": {"method": "The volume that VASP's r²SCAN+rVV10 gave after the learned potential's quench.", "known_error": "It was 4% from the measured density (root mean square) in 45 oxide glasses and dense films.", "g_per_cm3": 6.22}, "thermal_conductivity": {"method": "Calculated by the harmonic theory of Allen and Feldman, in r²SCAN+rVV10 without spin, by our plane-wave PAW DFT code. That relaxed each cell's atoms again at its volume, to 0.003 eV/Å, and found its force constants by perturbation theory, at 500 eV and Γ. They were interpolated to 4×4×4 wavevectors, with the long-ranged forces of the Born charges. A mode's diffusivity sums its couplings to the others by the heat flux, and we gave that sum's delta function a Gaussian's standard deviation of 1.1 to 1.2 meV, which is four spacings of the lower half of the modes. The modes have Bose–Einstein statistics, and the structure is frozen at every temperature. Anharmonicity, the long free paths of sound waves, any electrons' heat and a film's interfaces are left out.", "known_error": "It usually reads low, and it failed its check on films. For about 55 bulk oxide glasses at room temperature, it gave a median 0.8 of the measured value, and 0.65 to 1.1 for eight in ten. About a quarter of those were measured as diffusivities, which we multiplied by our own heat capacities. For 19 oxide and nitride films the median was 0.8 too, but that range was 0.5 to 1.6, and it predicted the changes between one laboratory's films no better than assuming none. In–Zn and In–Ga–Zn oxides read 0.45 to 0.75, and no oxide of Hf or Zr could be checked. Other temperatures are nearly unchecked, and the cold values can be much lower still, as Si₃N₄'s was at 100 K.", "numerical_tests": "In tests on three to fourteen oxide cells each, other k-points, a higher cutoff or HSE06 moved the value at 300 K by under 2%. Twice the atoms moved Al₂O₃'s by 2%, and SiO₂'s by −1 ± 8%. VASP's force constants, with our own sum, agreed within 3% in two cells.", "cautions": ["Some of these results are doubtful; see the notes after them."], "at_300_k_w_per_m_k": 0.859, "its_standard_error_over_the_cells": 0.03, "by_cell_at_300_k_w_per_m_k": {"1": 0.864, "2": 0.895, "3": 0.832, "4": 0.948, "5": 0.883, "6": 0.731}, "thermal_diffusivity_at_300_k_mm2_per_s": 0.356, "by_temperature_w_per_m_k": {"100 K": 0.419, "150 K": 0.587, "200 K": 0.709, "250 K": 0.797, "300 K": 0.859, "400 K": 0.937, "500 K": 0.98, "600 K": 1.01}, "notes_on_the_results": {"cautions": ["In cell 4, some interpolated modes away from Γ are imaginary, and are left out."]}}, "minimum_thermal_conductivity": {"method": "Cahill and Pohl's formula, for comparison, with the speeds of sound from Voigt's averages of VASP's r²SCAN+rVV10 elastic constants. For those a learned potential proposed how the ions follow a strain.", "known_error": "For about 75 oxides and nitrides, the value at 300 K was a median 1.0 times the measured one, and 0.7 to 1.6 for eight in ten. Such cells' Young's moduli average about a fifth under the measured ones, so the speeds are probably a tenth low.", "longitudinal_and_transverse_speeds_km_per_s": [5.01, 2.58], "at_300_k_w_per_m_k": 0.92, "at_high_temperature_w_per_m_k": 1.0}, "thermodynamics": {"method": "Our harmonic sums over the same r²SCAN+rVV10 modes of our DFT code, at constant volume.", "known_error": "They weren't checked against measurements. They leave out anharmonicity, expansion, the glass transition and the configurational entropy.", "heat_capacity_j_per_g_k": {"100 K": 0.158, "150 K": 0.241, "200 K": 0.305, "250 K": 0.352, "300 K": 0.387, "400 K": 0.431, "500 K": 0.456, "600 K": 0.472}, "vibrational_entropy_at_300_k_j_per_k_and_mole_of_atoms": 19.7, "zero_point_energy_mev_per_atom": 68.4}, "vibrations": {"method": "Our sums over the same harmonic r²SCAN+rVV10 modes and Allen–Feldman diffusivities of our DFT code, with the cells pooled. A participation ratio is 1 where all atoms share a mode's energy equally.", "known_error": "They weren't checked against measurements. In four cells of various glasses, VASP's wavenumbers agreed within about 5 cm⁻¹ (root mean square). So small a cell describes the lowest band poorly, and overstates a localised mode's participation ratio.", "columns": ["per cent of the modes", "their mean diffusivity in mm²/s", "per cent of the conductivity at 300 K", "their mean participation ratio at Γ", "per cent of the infrared intensity at Γ, by the Born charges of every cell"], "by_wavenumber_per_cm": {"0 to 50": [1.7, 0.867, 5.5, 0.18, 0.1], "50 to 100": [6.8, 0.525, 13.0, 0.24, 0.7], "100 to 150": [9.0, 0.426, 13.8, 0.3, 1.6], "150 to 200": [9.2, 0.387, 12.4, 0.37, 3.5], "200 to 250": [8.8, 0.346, 10.3, 0.4, 6.3], "250 to 300": [8.5, 0.32, 8.7, 0.42, 8.9], "300 to 350": [8.1, 0.309, 7.6, 0.4, 13.1], "350 to 400": [7.6, 0.291, 6.3, 0.38, 13.2], "400 to 450": [6.8, 0.28, 5.1, 0.35, 10.9], "450 to 500": [6.7, 0.279, 4.6, 0.32, 9.7], "500 to 550": [5.5, 0.268, 3.3, 0.28, 8.0], "550 to 600": [5.0, 0.285, 2.9, 0.27, 7.1], "600 to 650": [4.1, 0.306, 2.3, 0.26, 5.4], "650 to 700": [3.4, 0.299, 1.7, 0.24, 4.4], "700 to 750": [2.7, 0.311, 1.3, 0.22, 2.6], "750 to 800": [2.1, 0.278, 0.8, 0.19, 1.8], "800 to 850": [1.7, 0.129, 0.3, 0.12, 1.0], "850 to 900": [1.6, 0.091, 0.1, 0.08, 1.3], "900 to 950": [0.5, 0.034, 0.0, 0.03, 0.3], "950 to 1000": [0.1, 0.002, 0.0, 0.04, 0.0]}}, "dielectric_response": {"method": "Perturbation theory in r²SCAN+rVV10 by our DFT code, on a shifted 2×2×2 mesh, with the ions' part from the harmonic modes at Γ. One soft mode can dominate that part in a cell, so these are medians over every cell.", "known_error": "These weren't themselves checked against measurements. In 356 oxide cells both constants were a median 2% above those of a method in VASP, whose static constant erred by about 25% against measured oxides. That one was 1.6 to 1.8 times too high for five of nine films with much La or Zr, and only 0.4 to 0.6 of the four highest measured constants, those of Nb₂O₅, SrTa₂O₆, LaLuO₃ and a bismuth borate.", "electronic_dielectric_constant": 4.39, "static_dielectric_constant": 19.6, "mean_born_charges_e": {"O": -2.48, "Sc": 3.84, "Ta": 5.73, "Y": 3.97, "Zr": 5.17}}, "run_times": ["r²SCAN+rVV10 relaxation, perturbation theory with a field and Allen–Feldman sums in our DFT code, 6 runs (96 to 102 atoms): 511 to 868 s each on 16 vCPUs (AMD EPYC)."]}